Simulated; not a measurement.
{"formula": "TlTaWO6", "space_group": "Ima2", "property": "relaxed structure and formation energy", "method": {"name": "r²SCAN", "program": "our DFT code", "known_error": "On oxides and halides in our tests, it missed measured formation enthalpies by 0.07 eV per atom and volumes by 1% on average. Its competing phases and elements may have used any of our builds. Put on one zero, their energies agreed within 0.13 meV per atom in nine of ten, but about one magnetic run in fifty ended in another state."}, "notes": ["The values with spin–orbit coupling rest on a further run, with no atom moved. All the others leave it out. In our tests on six compounds, our DFT code and VASP differed by 0.01 eV per atom on average in the coupling's effect on the formation energy.", "The hull is built from a list of measured and predicted phases of these elements, in the same method. Most of those were relaxed by a learned potential and then loosely by DFT, which in a few left the potential's cell as it was.", "In our tests the cohesive energies of 22 transition metals missed by 0.4 eV per atom on average, and a compound carries its elements' errors in proportion.", "Without spin–orbit coupling, which lowers free atoms of Tl, Pb, Bi and Po, the cohesive energy is too high.", "A label such as O1 counts that element's sites, in the structure's order.", "The formation energy is relative to hcp Tl, bcc Ta, bcc W and O₂ molecules.", "Our list of phases has no other structure of this formula, so none was compared.", "In a wide-gap oxide of Ti, V, Nb, Ta, Mo or W, the gap in r²SCAN is typically 0 to 15% below the measured edge of absorption, by our tests.", "With spin–orbit coupling a gap in r²SCAN is usually too narrow, so it needn't be nearer the real one than the gap without."], "caution": "Some of these results are doubtful; see the notes after them.", "structure": {"cell": {"a": 7.339, "b": 10.179, "c": 7.562}, "sites": [["Tl", "4b", 0.25, 0.1465, 0], ["Ta", "4a", 0, 0, 0.3906], ["W", "4b", 0.25, 0.7429, 0.1666], ["O", "4b", 0.25, 0.0673, 0.3701], ["O", "4b", 0.25, 0.6809, 0.3839], ["O", "8c", 0.0686, 0.629, 0.696], ["O", "8c", 0.0696, 0.6291, 0.0648]], "relaxed_in": "r²SCAN", "before_relaxation": {"source": "a calculated one from the Materials Project", "space_group": "Ima2", "cell": {"a": 7.443, "b": 10.516, "c": 7.408}, "sites": [["Tl", "4b", 0.25, 0.157, 0], ["Ta", "4a", 0, 0, 0.4363], ["W", "4b", 0.25, 0.7497, 0.1864], ["O", "4b", 0.25, 0.0649, 0.4309], ["O", "4b", 0.25, 0.6913, 0.4334], ["O", "8c", 0.0658, 0.6269, 0.7438], ["O", "8c", 0.0658, 0.6279, 0.1209]]}}, "values": {"formation_energy_eV_per_atom": -2.455, "energy_above_hull_meV_per_atom": 0, "cohesive_energy_eV_per_atom": 6.35, "band_gap_eV": 3.75, "gap_is_direct": false, "least_direct_gap_eV": 3.78, "density_g_per_cm3": 7.82, "volume_Å3_per_atom": 15.69, "magnetic_order": "none", "formation_energy_with_spin_orbit_eV_per_atom": -2.425, "band_gap_with_spin_orbit_eV": 3.62, "least_direct_gap_with_spin_orbit_eV": 3.66, "dimensions_of_bonding": 3, "is_polar": true, "nearest_neighbours_Å": {"W–O": 1.76, "Ta–O": 1.93, "Tl–O": 2.77}, "neighbours": {"Tl": "6 O at 2.77 to 3.31 Å [3 more O at 3.44 to 3.45 Å]", "Ta": "6 O (2 at 1.93, 2 at 1.96 and 2 at 2.04 Å) [TaO₆ octahedron, angles 86 to 94°]", "W": "6 O (5 at 1.76 to 1.92 and 1 at 2.27 Å) [WO₆ octahedron, uneven bonds, angles 80 to 99°]", "O1": "2 Ta at 1.96 Å (138° apart) and 2 Tl at 2.91 and 3.07 Å", "O2": "2 W at 1.76 and 2.27 Å (139° apart)", "O3": "1 W at 1.88 Å, 1 Ta at 2.04 Å (W–O–Ta 135°) and 1 Tl at 2.77 Å", "O4": "1 W at 1.92 Å, 1 Ta at 1.93 Å (W–O–Ta 150°) and 1 Tl at 3.31 Å"}, "shortest_distances_of_other_pairs_Å": {"Ta–W": 3.62, "Ta–Ta": 3.67, "Tl–Ta": 3.78, "W–W": 3.78}, "lowest_mixture_of_other_formulas": [{"formula": "TlTa5O13", "space_group": "Pbcm", "share_of_atoms": 0.422, "formation_energy_eV_per_atom": -2.946, "structure_is_by_analogy": true}, {"formula": "Tl2W2O7", "space_group": "P2_1/c", "share_of_atoms": 0.367, "formation_energy_eV_per_atom": -1.999, "structure_is_by_analogy": true}, {"formula": "Tl2W4O13", "space_group": "P1", "share_of_atoms": 0.211, "formation_energy_eV_per_atom": -2.138, "structure_is_by_analogy": true}], "energy_above_that_mixture_meV_per_atom": -27}, "notes_on_the_results": {"notes": ["DFT reaches this structure both by itself and after a learned potential has taken the relaxation's first steps. No distortion of lower symmetry was looked for, except any that an order of spins or orbitals brings, so the crystal may be unstable against one.", "The crystal's relaxation moved far from the starting structure.", "Through its 6 O, Tl shares edges with 4 Ta and 2 W, and corners with 2 Tl (Tl–O–Tl 93°). Through its 6 O, Ta shares edges with 4 Tl, and corners with 2 Ta (Ta–O–Ta 138°) and 4 W. Through its 6 O, W shares edges with 2 Tl, and corners with 4 Ta and 2 W (W–O–W 139°).", "No moments survive from a start with parallel spins.", "The band gap is indirect, from the zone-boundary point k = (0, 1, 0) to a point near k = (0.55, 0, 0). The least direct gap lies at a point near k = (0.63, 0.06, 0.01). Here k is in the reciprocal axes of the conventional cell."]}, "run_times": {"relaxation_and_ground_state": ["Our DFT code, r²SCAN single point, 3 runs (18 atoms): from 9 s (3×3×3 k-mesh) to 32 s (45 k-points, spin-polarised) on 4 vCPUs (Intel Xeon), summing to 71 s.", "Our DFT code, r²SCAN relaxation, 2 runs (18 atoms): 11 s (45 k-points, 10 steps) and 14 s (5×5×5 k-mesh, 2 steps) on 16 vCPUs.", "Our DFT code, r²SCAN relaxation, 2 runs (18 atoms, 3×3×3 k-mesh): 24 s (7 steps) and 36 s (8 steps) on 4 vCPUs (Intel Xeon).", "Our DFT code, r²SCAN single point with band energies, 2 runs (18 atoms, 45 k-points): 8 s (bands at 51 k-points) and 9 s (bands at 56 k-points) on 16 vCPUs (AMD EPYC).", "Our DFT code, r²SCAN single point with band energies (18 atoms, 45 k-points, bands at 25 k-points): 22 s on 4 vCPUs (Intel Xeon).", "Our DFT code, r²SCAN+SOC single point with band energies, 2 runs (18 atoms, 3×3×3 k-mesh): 9 s (with a search for the band edges over many further k-points) and 12 s (bands at 12 k-points) on 16 vCPUs (AMD EPYC).", "Together these used 27 vCPU-minutes."]}}